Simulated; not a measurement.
{"material": "amorphous Al₀.₆Si₀.₄O₁.₀₃N₀.₄₄ on GaN", "family": "amorphous insulators on GaN and silicon carbide", "design": {"channel": "GaN", "host": "Al", "guest": "Si", "share": 0.4, "nitrogen": 0.3}, "what": "band alignment of amorphous Al₀.₆Si₀.₄O₁.₀₃N₀.₄₄ on GaN(0001)", "method": "The line-up is the mean of 10 stacks in r²SCAN, and the insulator's edges are the median of 6 vibrating cells in dielectric-dependent PBE0. All were quenched with the learned potential PET-MAD. The channel's edges are HSE06's, with spin–orbit coupling. The code is our DFT code, but for the channel's lattice and spin–orbit shift and the permittivity, which are VASP's. The interfaces are abrupt, with no interlayer. A stack has a gap if r²SCAN gives it over 0.3 eV at its one k-point. The others are averaged in, and the barriers are unsound if they are the majority. The optical permittivity is from r²SCAN in VASP.", "check_against_measurements": {"summary": "Barriers for holes were compared with 18 photoemission values from three groups, mostly of simple oxides on GaN. A change of insulator within one group's values was 0.63 eV off, against 1.03 eV for predicting no change, but among the metal oxides alone it was hardly better than predicting no change. Barriers for electrons failed the same check (1.6 eV off, no better than no change), and oxynitrides, the interface's own dipole and the other properties are unchecked.", "properties": {"barrier for holes": {"bar": "missed, with an error in a change of 0.63 eV, where 0.5 was allowed and predicting no change gives 1.03", "least_change_taken_as_resolved": "0.65 eV"}}, "failed": {"barrier for electrons": "an error in a change of 1.63 eV, against a bar of 0.50 and 1.60 for predicting no change"}}, "known_limit": "Against 12 measured cases on GaN and SiC, ten of this method's conduction edges were within about 0.8 eV, as often high as low. MgO's was about 3 eV too low, and that of an oxide of Al and Ti 1.5 eV too high. So a change in the barrier for electrons between insulators was no better than predicting none.", "caveats": ["By our own rule, a cell is partly crystallised if its cations' strongest Bragg peak is over half a perfect crystal's. Glassy ones have 0.15 to 0.4 of it, and some lie between.", "The hybrid's gaps of these glasses can miss those of real films by about 2 eV either way. Silica's is 9.9 eV against a measured 8.9 (Afanas'ev and Stesmans, 2000), and MgO's barriers on GaN are 2.3 eV for holes and 0.1 for electrons, against a measured 1.2 and 2.8 (Supardan and colleagues, 2019)."], "against_photoemission": "This very pair wasn't compared. In the check's Al₂O₃ on GaN, the insulator's conduction edge over the channel's valence edge is 0.13 eV above the median of 3 series of measurements (whose values span 0.8 eV), and the barrier for holes is within 0.1 eV of the median of 2 series of measurements (whose values span 0.8 eV). In the check's Al₀.₆₄Ti₀.₃₆O₁.₆₈ on GaN, the insulator's conduction edge over the channel's valence edge is 1.55 eV above one group's measured value, and the barrier for holes is 0.66 eV above one group's measured value. Nitrogen moves the valence edge, and this design may miss by another amount.", "percent_of_stacks_with_a_gap": 90.0, "channel_gap_ev": 3.154, "values": {"electron_barrier_ev": 2.522, "hole_barrier_ev": 0.623, "insulator_gap_ev": 6.299, "density_g_cm3": 2.577, "optical_permittivity": 2.729}, "standard_errors_of_sampling": {"electron_barrier_ev": 0.152, "hole_barrier_ev": 0.172, "insulator_gap_ev": 0.182, "density_g_cm3": 0.04, "optical_permittivity": 0.037}, "partly_crystallised_but_counted_with_the_rest": {"stacks": "0 of 10", "cells_of_the_glass": "0 of 6"}, "definitions": "The barrier for holes is the channel's valence edge less the insulator's, and that for electrons is the insulator's conduction edge less the channel's. By our own rule, the glass's valence edge passes over one filled level for every 20 anions, which in oxides usually puts it 0.2 to 0.7 eV under the highest, and with nitrogen can put it further. Its conduction edge passes over up to as many empty levels that are spread over fewer than ten atoms.", "run_times": ["r²SCAN and HSE06 on the channel's crystal in our DFT code (4 atoms): 11 s on 16 vCPUs (Intel Xeon).", "melt, quench and vibrations of the glass with PET-MAD, 6 runs (124 atoms): 3,126 to 3,215 s each on 4 vCPUs (AMD EPYC).", "r²SCAN relaxation of the glass in our DFT code, 6 runs (124 atoms): 217 to 723 s each on 16 vCPUs (AMD EPYC).", "levels of the glass in our DFT code, once with HSE06 and twice with dielectric-dependent PBE0, 6 runs (124 atoms): 172 to 326 s each on 16 vCPUs (AMD EPYC, Intel Xeon).", "melt and quench of the insulator on the channel with PET-MAD, 10 runs (312 atoms): 786 to 1,884 s each on 16 vCPUs (AMD EPYC, Intel Xeon).", "r²SCAN relaxation of the stack in our DFT code, 10 runs (402 atoms): 315 to 1,106 s each on 16 vCPUs (AMD EPYC, Intel Xeon)."]}